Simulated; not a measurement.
{"formula": "La2NiRh2", "space_group": "Cmce", "property": "relaxed structure and formation energy", "method": {"name": "r²SCAN", "program": "dft", "known_error": "On alloys and other crystals with few anions or none in our tests, it missed measured formation enthalpies by 0.05 eV per atom and volumes by 1.5% on average. Its competing phases and elements may have used any of our builds. Put on one zero, their energies agreed within 0.13 meV per atom in nine of ten, but about one magnetic run in fifty ended in another state."}, "notes": ["A learned potential took the relaxation's first steps, and DFT finished it. No distortion of lower symmetry was looked for, except any that an order of spins or orbitals brings, so the crystal may be unstable against one.", "The hull is built from a list of measured and predicted phases of these elements, in the same method. Most of those were relaxed by a learned potential and then loosely by DFT, which in a few left the potential's cell as it was.", "In our tests the cohesive energies of 22 transition metals missed by 0.4 eV per atom on average, and a compound carries its elements' errors in proportion.", "The states at the Fermi level are averaged over about 0.1 eV.", "The formation energy is relative to double hcp La, ferromagnetic fcc Ni and fcc Rh.", "Our list of phases has no other structure of this formula, so none was compared."], "values": {"formation_energy_eV_per_atom": -0.611, "energy_above_hull_meV_per_atom": 53, "cohesive_energy_eV_per_atom": 5.29, "band_gap_eV": 0.0, "states_at_fermi_level_per_eV_per_atom": 0.45, "unenhanced_sommerfeld_coefficient_mJ_per_K2_per_mol_of_atoms": 1.05, "density_g_per_cm3": 8.73, "volume_Å3_per_atom": 20.64, "magnetic_order": "none", "dimensions_of_bonding": 3, "is_polar": false, "nearest_neighbours_Å": {"Ni–Rh": 2.55, "La–Rh": 2.94}, "neighbours": {"La": "6 Rh (2 at 2.94, 2 at 3.04 and 2 at 3.08 Å), 4 Ni (1 at 3.31, 2 at 3.34 and 1 at 3.39 Å) and 5 La (1 at 3.36, 2 at 3.67 and 2 at 3.68 Å)", "Ni": "4 Rh at 2.55 Å and 8 La (2 at 3.31, 4 at 3.34 and 2 at 3.39 Å) [icosahedron]", "Rh": "2 Ni at 2.55 Å (138° apart), 2 Rh at 2.88 Å and 6 La (2 at 2.94, 2 at 3.04 and 2 at 3.08 Å)"}, "lowest_mixture_of_other_formulas": [{"formula": "LaRh", "space_group": "P6_3/mmc", "share_of_atoms": 0.6, "formation_energy_eV_per_atom": -0.812, "structure_is_from": "Alexandria"}, {"formula": "LaNi5", "space_group": "P6/mmm", "share_of_atoms": 0.2, "formation_energy_eV_per_atom": -0.235, "structure_is_from": "the Materials Project"}, {"formula": "La2NiRh3", "space_group": "R-3m", "share_of_atoms": 0.2, "formation_energy_eV_per_atom": -0.65, "structure_is_by_analogy": true}], "energy_above_that_mixture_meV_per_atom": 53}, "structure": {"cell": {"a": 5.764, "b": 9.436, "c": 7.588}, "sites": [["La", "8f", 0, 0.159, 0.4], ["Ni", "4a", 0, 0, 0], ["Rh", "8e", 0.25, 0.4023, 0.25]], "relaxed_in": "r²SCAN", "before_relaxation": {"source": "a calculated one, made by putting other elements into a structure from the Materials Project or the Crystallography Open Database and relaxing it with the learned potential PET-OMat", "space_group": "Cmce", "cell": {"a": 5.746, "b": 9.664, "c": 7.54}, "sites": [["La", "8f", 0, 0.1569, 0.4018], ["Ni", "4a", 0, 0, 0], ["Rh", "8e", 0.25, 0.3991, 0.25]]}}, "notes_on_the_results": {"notes": ["No lower state came from starting with parallel or opposed spins."]}, "run_times": {"relaxation_and_ground_state": ["The learned potential PET-OMat, first guess at the structure, which DFT may not use (10 atoms): 10 s on 4 vCPUs (AMD EPYC).", "r²SCAN single point, 8 runs (10 atoms): from 14 s (144 k-points, light settings) to 39 s (480 k-points) on 4 vCPUs (AMD EPYC), summing to 2.9 min.", "r²SCAN single point, 5 runs (spin-polarised, light settings): from 12 s (10 atoms, 144 k-points) to 48 s (20 atoms, 96 k-points) on 16 vCPUs (AMD EPYC), summing to 2.5 min.", "r²SCAN relaxation (10 atoms, 180 k-points, 6 steps): 17 s on 16 vCPUs (AMD EPYC).", "r²SCAN single point with band energies (10 atoms, 240 k-points, bands at 210 k-points): 24 s on 16 vCPUs (AMD EPYC).", "Together these used 63 vCPU-minutes."]}}